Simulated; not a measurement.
{"formula": "Y2OS2", "space_group": "P2_1/c", "property": "spin–orbit splittings at the band edges", "method": {"name": "r²SCAN with spin–orbit coupling", "program": "dft", "known_error": "In our tests on 11 semiconductors with no atom heavier than tellurium, r²SCAN's split-off energies were typically 5% under the measured ones (in Carrier and Wei, arXiv:cond-mat/0403409), while its gaps are usually too narrow, and its spin splittings have had only one test against measurement (Sakano et al., arXiv:1205.3005)."}, "notes": ["The bands, and so the gap, were made self-consistent with spin–orbit coupling, with no atom moved.", "The crystal has an inversion, which with time reversal keeps every level twofold, so no band's spins are split.", "Coordinates of k are in the reciprocal axes of the conventional cell.", "The remaining notes are on the crystal's structure and ground state.", "The gap in r²SCAN is typically 20 to 30% too narrow, by our tests."], "caution": "The crystal's structure or ground state is in some doubt; see the notes after the results.", "structure": {"cell": {"a": 8.282, "b": 6.888, "c": 6.867, "beta": 99.46}, "sites": [["Y", "4e", 0.0759, 0.1446, 0.322], ["Y", "4e", 0.3611, 0.5543, 0.2499], ["O", "4e", 0.1166, 0.087, 0.6495], ["S", "4e", 0.1801, 0.6334, 0.5759], ["S", "4e", 0.4242, 0.2233, 0.4695]], "relaxed_in": "r²SCAN", "starting_structure": "a measured one from the Crystallography Open Database"}, "values": {"r²SCAN_gap_without_the_coupling_eV": 2.96, "r²SCAN_gap_with_the_coupling_eV": 2.94, "valence_top_at": "Γ", "conduction_bottom_at": "near k = (0.5, 0.33, 0)", "valence_spin_splitting_meV": 0, "valence_spin_splitting_coefficient_α_eV_Å": 0, "conduction_spin_splitting_meV": 0, "conduction_spin_splitting_coefficient_α_eV_Å": 0}, "ground_state": {"method": "r²SCAN", "program": "dft", "energy_above_hull_meV_per_atom": 11, "magnetic_order": "none"}, "notes_on_the_results": {"notes": ["Without the coupling, neither edge is a threefold level that lies clear of the other bands, so no split-off energy is given.", "The remaining notes are on the crystal's structure and ground state.", "Learned potentials relaxed some other structures of this formula and put them higher, and DFT didn't calculate them, so one may still be lower."]}, "run_times": {"this_property": ["r²SCAN+SOC single point with band energies (20 atoms, 24 k-points, with a search for the band edges): 14 min on 16 vCPUs (Intel Xeon)."]}}